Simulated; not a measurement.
{"formula": "Ag(NO3)2", "space_group": "C2/c", "property": "Bader charges", "method": {"name": "r²SCAN+rVV10, with Bader's analysis of the density", "program": "our DFT code", "known_error": "In our tests on over 100 crystals, our DFT code's and VASP's mean charges of an element differed by 0.01 e in the median, and by about 0.3 e at most, in perchlorates, where our DFT code's match a calculation with all the electrons."}, "notes": ["Sites are numbered by element in the order of the structure's list, and are given only where an element's atoms differ by 0.05 e or more.", "A Bader charge is not an oxidation state: in a salt it's usually smaller, and in an alloy it also counts how the atoms share the space.", "Our own script averages the atoms' charges, and gives any maximum of the density on a bond between two like atoms of a non-metal or metalloid to those atoms.", "The remaining notes are on the crystal's structure and ground state.", "A non-collinear magnetic order, of which none was calculated, may be lower.", "Without a U, the gap in r²SCAN+rVV10 of a compound with moments on an open d shell can be several times too narrow.", "r²SCAN+rVV10 can choose the wrong magnetic order, or give one to a crystal that really has none."], "caution": "The crystal's structure or ground state is in some doubt; see the notes after the results.", "values": {"mean_charges_e": {"Ag": 1.12, "N": 0.92, "O": -0.49}, "charges_of_unlike_sites_e": {"O1": -0.54, "O2": -0.43, "O3": -0.51}, "mean_basin_volumes_Å3": {"Ag": 16.4, "N": 5.9, "O": 14.9}}, "structure": {"cell": {"a": 8.279, "b": 9.443, "c": 7.256, "beta": 120.66}, "sites": [["Ag", "4e", 0, 0.0916, 0.25], ["N", "8f", 0.2396, 0.3442, 0.2069], ["O", "8f", 0.1246, 0.0755, 0.6604], ["O", "8f", 0.1449, 0.3715, 0.0185], ["O", "8f", 0.2212, 0.237, 0.2975]], "relaxed_in": "r²SCAN+rVV10", "starting_structure": "a calculated one from the Alexandria database"}, "ground_state": {"method": "r²SCAN+rVV10", "program": "our DFT code", "energy_above_hull_meV_per_atom": 52, "magnetic_order": "antiferromagnetic"}, "notes_on_the_results": {"notes": ["The basins leave out 4% of the cell, where the density is under 0.001 electrons per bohr³.", "The remaining notes are on the crystal's structure and ground state.", "The crystal's strongest bonds, judged by their lengths, formed layers before its relaxation, and now form a three-dimensional network.", "The crystal lies 52 meV per atom above another structure of this formula, one built by analogy with a form of PdN₂O₆, in space group P2_1/c."]}, "run_times": {"this_property": ["Our DFT code, r²SCAN+rVV10 single point with Bader charges (36 atoms, 90 k-points, spin-polarised): 77 s on 16 vCPUs (AMD EPYC)."]}}